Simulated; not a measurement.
{"formula": "Fe3Al2Si4", "space_group": "Cmcm", "property": "surface energy and work function", "of": {"face": "(0 0 1)", "termination": "half a plane of FeSi2, with Fe at 1.24 Å beneath it as cut"}, "method": {"name": "r²SCAN on a slab", "program": "dft", "known_error": "In our r²SCAN tests, work functions were 0.2 eV too low on average and up to 0.7 (37 faces of 16 crystals), and five elements' mean surface energies within 21% of measurement; compounds' are untested."}, "notes": ["The slab has no spin, so any moment that Fe would take up at the face is left out.", "The surface stress is rough: in our test on one face of a metal, it went from 0.8 to 1.9 N/m with the mesh and the thickness.", "The cut leaves half of one plane on each side, and a face that ends in a whole plane can have very different values.", "The slab is bare and stoichiometric. A learned potential (PET-OMat) chose its cut and starting positions, from which r²SCAN relaxed it. A reconstruction may have been missed, and no other thickness was tried.", "The remaining notes are on the crystal's structure and ground state.", "r²SCAN puts the magnetic metals Cr, Fe and Co too low in energy beside many of their compounds, so one that has been made can seem unstable, most of all where that element is among its competing phases."], "structure": {"cell": {"a": 3.626, "b": 12.121, "c": 9.977}, "sites": [["Fe", "4c", 0, 0.1471, 0.25], ["Fe", "8f", 0, 0.35, 0.1258], ["Al", "8f", 0, 0.4425, 0.6097], ["Si", "4c", 0, 0.7585, 0.25], ["Si", "4c", 0, 0.9539, 0.25], ["Si", "8f", 0, 0.1809, 0.0134]], "relaxed_in": "r²SCAN", "starting_structure": "a measured one from the Crystallography Open Database", "slab": {"atoms": 72, "thickness_A": 20.0, "surface_cell": {"a": 3.63, "b": 12.12, "gamma": 90.0}}}, "values": {"surface_energy_J_per_m2": 2.31, "work_function_eV": 4.68, "tensile_surface_stress_averaged_over_directions_N_per_m": 1.4, "outer_atoms_move_out_from_slab_middle_A": {"Fe": -0.18, "Si": -0.26}}, "ground_state": {"method": "r²SCAN", "program": "dft", "energy_above_hull_meV_per_atom": 26, "magnetic_order": "none"}, "notes_on_the_results": {"notes": ["The cut breaks 22.8 Fe–Si (2.40 to 2.53 Å), 13.7 Al–Si (2.61 to 2.81 Å), 9.1 Fe–Al (2.53 Å), 9.1 Fe–Fe (2.48 to 2.75 Å), 4.6 Al–Al (2.80 Å) and 4.6 Si–Si (2.37 Å) bonds per nm², for the two new faces together.", "Another cut of this face gives 2.41 J/m², as the mean of its two sides.", "Another cut of this face gives 2.31 J/m², as the mean of its two sides."]}, "run_times": {"this_property": ["The learned potential PET-OMat, first guess at the structure, which DFT may not use (18 atoms): 10 s on 4 vCPUs (Intel Xeon).", "The learned potential PET-OMat, screening and relaxations of candidate slabs, 4 runs (at most 112 atoms): from 53 s (1 face) to 3.6 min (16 faces) on 16 vCPUs (AMD EPYC), summing to 7.7 min.", "r²SCAN relaxation in a fixed cell, 5 runs (cell with vacuum): from 71 s (36 atoms, 40 k-points, 4 steps) to 24 min (72 atoms, 30 k-points, 6 steps) on 16 vCPUs, summing to 67 min.", "r²SCAN single point, 10 runs: from 18 s (18 atoms, 990 k-points) to 8.4 min (72 atoms, 72 k-points, cell with vacuum) on 16 vCPUs, summing to 25 min.", "Together these used 27 vCPU-hours.", "These runs were for 5 cuts of its faces together."]}}